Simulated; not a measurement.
{"formula": "C9H10N4O3", "space_group": "P-1", "property": "spin–orbit splittings at the band edges", "method": {"name": "r²SCAN with spin–orbit coupling", "program": "dft", "known_error": "In our tests on 11 semiconductors with no atom heavier than tellurium, r²SCAN's split-off energies were typically 5% under the measured ones (in Carrier and Wei, arXiv:cond-mat/0403409), while its gaps are usually too narrow, and its spin splittings have had only one test against measurement (Sakano et al., arXiv:1205.3005)."}, "notes": ["The bands, and so the gap, were made self-consistent with spin–orbit coupling, with no atom moved.", "The crystal has an inversion, which with time reversal keeps every level twofold, so no band's spins are split.", "Coordinates of k are in the reciprocal axes of the conventional cell.", "The remaining notes are on the crystal's structure and ground state.", "In a crystal of molecules, the gap in r²SCAN+rVV10 was typically 35 to 45% narrower than by G₀W₀ in our tests."], "structure": {"cell": {"a": 6.541, "b": 7.155, "c": 11.135, "alpha": 89.52, "beta": 74.79, "gamma": 69.53}, "sites": [["C", "2i", 0.0571, 0.2646, 0.0459], ["C", "2i", 0.09, 0.1962, 0.828], ["C", "2i", 0.1425, 0.7636, 0.1424], ["C", "2i", 0.1765, 0.6947, 0.9257], ["C", "2i", 0.1886, 0.2094, 0.923], ["C", "2i", 0.229, 0.1363, 0.6945], ["C", "2i", 0.2749, 0.712, 0.0198], ["C", "2i", 0.3795, 0.0277, 0.3726], ["C", "2i", 0.429, 0.8182, 0.3959], ["H", "2i", 0.0302, 0.4302, 0.368], ["H", "2i", 0.1328, 0.2776, 0.1199], ["H", "2i", 0.1163, 0.1387, 0.6364], ["H", "2i", 0.1209, 0.8099, 0.4947], ["H", "2i", 0.2198, 0.772, 0.2162], ["H", "2i", 0.2554, 0.5839, 0.7492], ["H", "2i", 0.3414, 0.5841, 0.4612], ["H", "2i", 0.3705, 0.1757, 0.9006], ["H", "2i", 0.4053, 0.8287, 0.7224], ["H", "2i", 0.4561, 0.6796, 0.9948], ["O", "2i", 0.189, 0.3441, 0.3623], ["O", "2i", 0.2411, 0.4642, 0.6347], ["O", "2i", 0.317, 0.6393, 0.8085], ["N", "2i", 0.1763, 0.1579, 0.3939], ["N", "2i", 0.2828, 0.7292, 0.4426], ["N", "2i", 0.3492, 0.2722, 0.6429], ["N", "2i", 0.4186, 0.9467, 0.6725]], "relaxed_in": "r²SCAN+rVV10", "starting_structure": "a measured one from the Crystallography Open Database"}, "values": {"r²SCAN_gap_without_the_coupling_eV": 3.06, "r²SCAN_gap_with_the_coupling_eV": 3.06, "valence_top_at": "near k = (0.13, 0.33, 0.5)", "conduction_bottom_at": "zone-boundary point k = (0, 0, 0.5)", "valence_spin_splitting_meV": 0, "valence_spin_splitting_coefficient_α_eV_Å": 0, "conduction_spin_splitting_meV": 0, "conduction_spin_splitting_coefficient_α_eV_Å": 0}, "ground_state": {"method": "r²SCAN+rVV10", "program": "dft", "energy_above_hull_meV_per_atom": 316, "magnetic_order": "none"}, "notes_on_the_results": {"notes": ["Without the coupling, neither edge is a threefold level that lies clear of the other bands, so no split-off energy is given."]}, "run_times": {"this_property": ["r²SCAN single point, 2 runs (52 atoms): 13 s (24 k-points) and 24 s (90 k-points) on 16 vCPUs (Intel Xeon).", "r²SCAN single point with band energies, 2 runs (52 atoms, 24 k-points): 20 s (bands at 31 k-points) and 50 s (bands at 115 k-points) on 16 vCPUs.", "r²SCAN+SOC single point with band energies (52 atoms, 24 k-points, with a search for the band edges over many further k-points): 33 s on 16 vCPUs (Intel Xeon).", "Together these used 37 vCPU-minutes."]}}